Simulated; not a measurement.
{"material": "amorphous Zn₆₇Ga₂₆In₇ oxide", "family": "amorphous oxide semiconductors", "design": {"base": "Zn", "second": "In", "second_percent": 7, "third": "Ga", "third_percent": 26, "fourth": null, "fourth_percent": 0}, "nominal_atomic_percent": {"Ga": 12.01, "In": 3.23, "O": 53.81, "Zn": 30.95}, "method": "One cell of this glass, which learned potentials quenched from the melt and DFT then relaxed. One cell's values scatter about the glass's. Springs kept the hot anions from pairing. So fast a quench leaves more disorder than a real glass has, and the composition may really crystallise or unmix. VASP then calculated the cells in r²SCAN+rVV10 at one k-point, without spin. A cell counts as relaxed if no force is over 0.15 eV/Å. A learned potential proposes how the ions follow a strain or a field, and directions in which it slides are pinned. That can leave one cell's modulus a fifth too high. The moduli are Voigt's averages, an upper bound. Neighbours are counted within 1.32 times the cation's usual distance to its three nearest anions, and their means are over the cations. The mean bond length averages each kind of bond's median. The formation energy is from the elements' crystals and molecules, whose runs had their own cutoff and k-meshes, with no correction. The electrons' responses are plain r²SCAN's. ε∞ is from our DFT code, by perturbation theory on a 3×3×3 mesh, with the cells as VASP had relaxed them. The ions' part of κ is VASP's, with Born charges from a finite field at one k-point. The spectrum is VASP's, of independent electrons on a 3×3×3 mesh, with the empty bands raised by HSE06's shift. Tauc's line is fitted where α is 30,000 to 200,000 per cm, and no gap is given where it ends well below the cells' lowest transitions. The index is at 633 nm, from our DFT code's ε∞, with that spectrum's dispersion.", "check_against_measurements": {"summary": "Against measurements on dense films and bulk glasses of oxides and oxynitrides, this method's mean error, and its root-mean-square error in a change, were: density 1% low and 5% (45 cases); Young's modulus 18% low and 21% (29 cases); index 1% high and 3% (34 cases); dielectric constant κ 3% low and 37% (76 cases); Tauc gap 13% low and 23% (31 cases, and 1 with no value). Over amorphous materials of all sorts, they were 1% high and 2% for 50 bond lengths, and 1% high and 13% for 53 coordination numbers. No formation energy or thermal conductivity was compared. Those cases had ε∞ from VASP's finite field at one k-point, so the index and κ with our DFT code's ε∞ haven't been compared with measurements.", "properties": {"density": {"bar": "met", "least_change_taken_as_resolved": "12%"}, "Young's modulus": {"bar": "missed, with an error in a change of 21% (23% among films), against a bar of 11% and 64% for predicting no change", "least_change_taken_as_resolved": "26%"}, "refractive index": {"bar": "missed, with an error in a change of 4.1% among films, against a bar of 3.5% and 19% for predicting no change", "least_change_taken_as_resolved": "7%"}, "dielectric constant κ": {"bar": "missed, with an error in a change of 37% (45% among films), against a bar of 15% and 90% for predicting no change", "least_change_taken_as_resolved": "57%"}, "mean bond length": {"bar": "missed, with an error in a change of 2.7% among films, against a bar of 2% and 22% for predicting no change", "least_change_taken_as_resolved": "4%"}, "mean coordination number": {"bar": "missed, with an error in a change of 13% (15% among films), against a bar of 10% and 69% for predicting no change", "least_change_taken_as_resolved": "17%"}}}, "atoms_in_the_cell": {"Ga": 13, "In": 3, "O": 56, "Zn": 32}, "density_g_per_cm3": 5.469, "youngs_modulus_gpa": 91.214, "mean_coordination": 4.333, "mean_bond_length_angstrom": 1.968, "formation_energy_ev_per_atom": -1.688, "static_dielectric_constant": 12.458, "refractive_index": 2.044, "bulk_modulus_gpa": 95.545, "shear_modulus_gpa": 34.012, "electronic_dielectric_constant": 3.971, "hse06_gap_between_levels_at_gamma_ev": 2.726, "failures": [], "structure_from_the_learned_potential": {"cubic_cell_side_angstrom": 10.918, "positions_angstrom": {"Ga": [[6.309, 5.041, 8.304], [0.889, 3.85, 0.057], [6.868, 9.108, 1.211], [7.468, 9.219, 6.734], [9.555, 5.557, 8.105], [10.223, 4.094, 2.705], [0.143, 6.896, 10.145], [10.041, 9.574, 8.071], [9.8, 10.5, 10.624], [5.091, 7.876, 9.828], [1.505, 6.599, 7.198], [4.401, 2.076, 4.258], [7.686, 6.4, 6.108]], "In": [[3.741, 2.423, 8.928], [3.014, 9.612, 7.733], [6.682, 3.701, 2.928]], "O": [[1.997, 4.841, 7.343], [3.583, 9.107, 5.411], [5.505, 10.229, 0.63], [1.502, 2.537, 9.766], [6.605, 4.968, 6.423], [8.571, 4.078, 3.576], [7.917, 6.465, 8.057], [8.762, 0.435, 3.296], [2.99, 0.809, 7.868], [1.047, 0.218, 4.445], [3.098, 2.627, 5.368], [6.222, 2.344, 4.63], [0.987, 7.303, 5.535], [7.806, 9.6, 8.49], [8.326, 8.352, 2.102], [10.066, 0.441, 8.924], [1.42, 5.449, 10.145], [0.864, 9.812, 7.28], [8.053, 10.612, 0.279], [9.346, 9.152, 6.428], [0.004, 6.865, 8.235], [8.409, 7.216, 4.612], [9.375, 6.151, 10.251], [7.08, 10.18, 5.184], [6.335, 7.823, 6.295], [0.27, 2.196, 6.851], [2.945, 7.554, 7.782], [3.738, 7.406, 0.103], [5.495, 1.301, 9.539], [10.685, 5.928, 2.907], [10.492, 9.031, 3.617], [0.008, 3.154, 4.11], [2.907, 9.439, 2.199], [3.046, 6.63, 2.978], [6.687, 7.868, 10.738], [7.156, 4.061, 9.585], [8.268, 2.231, 6.387], [4.889, 9.413, 8.836], [9.895, 3.839, 8.765], [0.011, 0.211, 0.988], [4.184, 3.843, 10.482], [3.314, 1.297, 0.729], [5.023, 6.276, 8.803], [10.123, 3.656, 0.871], [1.796, 4.08, 1.636], [6.012, 5.632, 2.738], [9.509, 5.317, 6.212], [2.292, 10.105, 9.995], [4.463, 3.408, 2.936], [10.06, 8.81, 9.812], [3.941, 5.915, 5.457], [4.389, 0.324, 3.764], [7.05, 2.57, 1.245], [0.747, 7.553, 0.864], [4.944, 3.562, 7.632], [5.811, 8.571, 2.834]], "Zn": [[10.727, 0.009, 2.942], [4.207, 0.002, 1.876], [7.18, 7.012, 3.11], [4.191, 7.869, 2.015], [4.333, 5.308, 3.63], [1.069, 0.786, 7.855], [8.793, 4.281, 10.533], [7.989, 1.043, 1.692], [4.136, 10.82, 10.184], [9.427, 3.522, 5.327], [0.841, 3.598, 8.103], [3.463, 3.151, 1.298], [0.283, 9.326, 5.425], [8.229, 7.703, 9.626], [9.442, 2.054, 7.896], [6.66, 10.671, 9.601], [10.189, 7.765, 2.144], [1.25, 2.082, 5.084], [3.411, 5.626, 10.078], [2.639, 10.209, 4.009], [4.664, 7.038, 6.894], [7.786, 1.077, 4.851], [2.163, 8.829, 0.488], [3.535, 4.234, 6.341], [1.572, 0.822, 0.024], [8.558, 9.291, 3.98], [6.024, 2.873, 10.583], [10.288, 6.473, 4.762], [5.336, 9.514, 4.539], [1.549, 5.981, 2.006], [6.454, 3.032, 6.453], [2.778, 7.406, 4.744]]}}, "structure_relaxed_by_dft": {"cubic_cell_side_angstrom": 10.877, "positions_angstrom": {"Ga": [[6.28, 5.021, 8.258], [0.855, 3.824, 0.032], [6.854, 9.098, 1.197], [7.445, 9.183, 6.726], [9.501, 5.536, 8.112], [10.205, 4.055, 2.702], [0.126, 6.884, 10.119], [10.045, 9.486, 8.054], [9.764, 10.453, 10.602], [5.058, 7.855, 9.775], [1.496, 6.585, 7.177], [4.395, 2.06, 4.245], [7.662, 6.375, 6.07]], "In": [[3.713, 2.424, 8.883], [3.032, 9.591, 7.619], [6.662, 3.706, 2.921]], "O": [[2.011, 4.828, 7.336], [3.565, 9.071, 5.408], [5.468, 10.19, 0.599], [1.509, 2.511, 9.709], [6.56, 4.952, 6.361], [8.545, 4.039, 3.585], [7.856, 6.447, 8.027], [8.741, 0.45, 3.283], [2.983, 0.814, 7.813], [1.053, 0.212, 4.451], [3.096, 2.621, 5.356], [6.215, 2.339, 4.604], [0.982, 7.268, 5.508], [7.776, 9.555, 8.487], [8.317, 8.332, 2.076], [10.049, 0.419, 8.898], [1.397, 5.428, 10.101], [0.882, 9.76, 7.253], [8.013, 10.589, 0.289], [9.316, 9.065, 6.419], [10.865, 6.866, 8.204], [8.378, 7.188, 4.57], [9.319, 6.11, 10.216], [7.068, 10.154, 5.176], [6.296, 7.804, 6.25], [0.261, 2.166, 6.84], [2.933, 7.536, 7.776], [3.701, 7.394, 0.094], [5.451, 1.303, 9.501], [10.64, 5.898, 2.888], [10.461, 9.005, 3.608], [0.035, 3.136, 4.118], [2.902, 9.399, 2.189], [3.041, 6.605, 2.947], [6.643, 7.825, 10.712], [7.135, 4.012, 9.511], [8.23, 2.21, 6.391], [4.875, 9.388, 8.76], [9.865, 3.81, 8.758], [0.001, 0.239, 1.009], [4.151, 3.838, 10.44], [3.301, 1.299, 0.741], [4.988, 6.244, 8.771], [10.061, 3.598, 0.872], [1.747, 4.045, 1.634], [5.983, 5.625, 2.67], [9.468, 5.296, 6.208], [2.25, 10.084, 9.94], [4.457, 3.395, 2.918], [10.034, 8.754, 9.81], [3.934, 5.902, 5.422], [4.383, 0.305, 3.761], [7.078, 2.627, 1.211], [0.753, 7.525, 0.875], [4.926, 3.551, 7.603], [5.806, 8.555, 2.823]], "Zn": [[10.695, 0.03, 2.953], [4.208, 0.007, 1.869], [7.167, 6.987, 3.056], [4.202, 7.832, 1.991], [4.317, 5.284, 3.604], [1.054, 0.773, 7.911], [8.718, 4.241, 10.531], [8.013, 1.096, 1.673], [4.093, 10.778, 10.119], [9.407, 3.497, 5.338], [0.826, 3.589, 8.044], [3.431, 3.155, 1.297], [0.287, 9.288, 5.408], [8.174, 7.676, 9.596], [9.398, 2.035, 7.9], [6.618, 10.642, 9.565], [10.164, 7.741, 2.144], [1.259, 2.058, 5.102], [3.379, 5.613, 10.006], [2.63, 10.166, 3.978], [4.64, 7.019, 6.869], [7.769, 1.083, 4.835], [2.154, 8.808, 0.478], [3.535, 4.234, 6.307], [1.563, 0.824, 0.049], [8.52, 9.258, 3.964], [5.978, 2.872, 10.548], [10.251, 6.435, 4.741], [5.332, 9.463, 4.545], [1.547, 5.959, 1.979], [6.431, 3.013, 6.437], [2.759, 7.369, 4.705]]}}, "run_times": ["r²SCAN response to a field in our DFT code, 4 runs (97 to 104 atoms): 29 to 43 s each on one H100."]}